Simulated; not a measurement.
{"formula": "HfZr5Al2", "space_group": "Pbam", "property": "optical response and colour of a metal", "method": {"name": "r²SCAN", "program": "dft", "known_error": "In our tests on 21 metals, its reflectance near 633 nm missed the measured one by 4 percentage points in the median, but by 19 to 28 in copper, TiN and AuAl₂, and in an earlier test by 38 in VN."}, "notes": ["The spectrum is that of independent particles, without local fields or spin–orbit coupling. The free electrons' damping isn't calculated, but taken as 0.1 eV. The transitions between bands are smeared by 0.1 eV, and their lifetimes, which would smooth peaks and dips, are left out.", "A reflectance is a flat surface's at normal incidence, and the colour is that of its mirror reflection in daylight. They and ε are means over polarisations. The film is free-standing and has that mean ε, and the sunlight is AM1.5G. The sphere is far smaller than the wavelength, and a value for a range is a mean over photon energy. The dip is the lowest clear local minimum from 390 to 750 nm, and its place is only rough.", "The lowest plasmon is taken as the first energy at which ε₁ rises through zero with an ε₂ under 2, or under 5 if that zero is sharp. The strongest peak of energy loss can lie far higher. Over 8 eV ε₁ often grazes zero, so the plasmon can be many eV wide, and another zero could have counted. Its energy hasn't been tested against measurement."], "values": {"unscreened_plasma_energy_of_free_electrons_eV": 3.44, "polarisation_of_plasmon_and_onset": "none, as they are those of the mean ε", "lowest_plasmon_eV": 16.28, "interband_onset_eV": null, "reflectance_percent": {"450 nm": 59, "550 nm": 58, "633 nm": 53, "650 nm": 54}, "permittivity_at_633_nm": {"ε1": 1.5, "ε2": 21}, "dip_in_reflectance": {"wavelength_nm": 630, "reflectance_percent": 53}, "interband_ε2": {"0.5 eV": 72, "0.75 eV": 62, "1 eV": 51, "1.25 eV": 39, "1.5 eV": 32, "2 eV": 22, "3 eV": 14, "5 eV": 5.9}, "colour_CIELAB": {"L*": 80, "a*": -3, "b*": -1, "C*": 3}, "sunlight_absorbed_by_an_opaque_piece_percent": 38, "daylight_through_a_10_nm_film_percent": 18, "width_of_hyperbolic_range_eV": 0.0, "absorption_of_a_small_sphere_in_water_um2_per_um3": {"400 to 700 nm": 13, "700 to 1350 nm": 4.2}, "mean_interband_ε2_from_800_to_2500_nm": 50}, "structure": {"cell": {"a": 6.174, "b": 12.359, "c": 4.367}, "sites": [["Hf", "2a", 0, 0, 0], ["Zr", "2c", 0, 0.5, 0], ["Zr", "4g", 0.0001, 0.2492, 0], ["Zr", "4h", 0.2495, 0.8755, 0.5], ["Al", "4h", 0.2478, 0.1242, 0.5]], "relaxed_in": "r²SCAN", "starting_structure": "a calculated one from the Alexandria database"}, "ground_state": {"method": "r²SCAN", "program": "dft", "energy_above_hull_meV_per_atom": 14, "magnetic_order": "none"}, "notes_on_the_results": {"notes": ["The free electrons' plasma energy is 3.44 eV (3.4 along a, 3.4 along b and 3.5 along c). The mean ε₁ first rises through zero at 0.59 eV, but with an ε₂ of 73 that is too damped to count as a plasmon. The lowest zero that is sharp, or has little loss, is the plasmon at 16.28 eV.", "Up to 8 eV, the mean ε₂ of the transitions between bands has a local peak of 9.1 at 7.1 eV. It is already over 1 at 0.3 eV, the lowest energy that is looked at, so no onset is given. A clear window, in which it stays under 1 just above the plasmon, is looked for only where the plasmon lies under 5 eV.", "The absorption of a small sphere of it in water has no strong, clear peak between 0.5 and 5 eV, but rises to 92 μm² per μm³ by 5 eV. The sphere's plasmon needs ε₁ near −3.5 and a small ε₂.", "From 0.55 eV to 0.64 eV, ε₁ is negative for one polarisation and positive for another, and that is the widest of several such stretches. But to count as hyperbolic it has to be larger in size than ε₂ in both, and no such range is 0.05 eV wide. Within that stretch it comes nearest at 0.60 eV, where ε is 1.6 + 73i along a, 0.94 + 73i along b and −1.6 + 72i along c."]}, "run_times": {"this_property": ["r²SCAN single point with independent-particle optics (16 atoms, 180 k-points, 90-point k-mesh for the optics, 249 bands, k·p interpolation between the k-points): 3.7 min on 4 vCPUs (AMD EPYC)."]}}